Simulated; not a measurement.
{"formula": "LiPaICl4", "space_group": "C2/m", "property": "magnetic ground state among collinear orders", "method": {"name": "r²SCAN+rVV10", "program": "dft", "known_error": "On compounds of Ce, Yb and the actinides in our tests, it told rightly whether a magnet has a net moment or is an antiferromagnet in 29 of 41, and gave moments to 30 of 43 that have no magnetic order. Its competing phases and elements may have used any of our builds. Put on one zero, their energies agreed within 0.13 meV per atom in nine of ten, but about one magnetic run in fifty ended in another state."}, "notes": ["The moments are spins alone, and a site's is that within a sphere whose radius is about 0.4 of its atom's shortest bond.", "The values with spin–orbit coupling rest on a further run, with no atom moved and the spins started along c. All the others leave it out.", "Few compounds of Pa have been made, so a missing competing phase is likelier than usual.", "A partly filled 5f shell has several states in r²SCAN, and a calculation can end in one that is up to 0.1 eV per atom above the lowest, with another gap and another ranking of the magnetic orders.", "The moments on protactinium are the spins alone, without the orbital moment, which opposes the spin and is usually as large or larger. The real moments on protactinium, and their order, may be quite different, or they may vanish.", "The fillings of the 5f orbitals in these states weren't compared, so some of the difference between them may not be a coupling of the spins.", "r²SCAN puts the filled 5f levels of protactinium too high and the empty ones too low, so the real gap may be much wider than r²SCAN's, as it was by 1.5 to 2 eV in our tests of three dioxides.", "With spin–orbit coupling a gap in r²SCAN+rVV10 is usually too narrow, so it needn't be nearer the real one than the gap without."], "caution": "Some of these results are doubtful; see the notes after them.", "structure": {"cell": {"a": 12.243, "b": 8.565, "c": 7.996, "beta": 100.71}, "sites": [["Li", "4i", 0.1226, 0, 0.3341], ["Pa", "4i", 0.2834, 0, 0.8898], ["I", "4i", 0.4665, 0, 0.2172], ["Cl", "4i", 0.0674, 0, 0.7698], ["Cl", "4i", 0.272, 0, 0.5551], ["Cl", "8j", 0.1864, 0.188, 0.1438]], "relaxed_in": "r²SCAN+rVV10", "starting_structure": "a calculated one from the Alexandria database"}, "values": {"magnetic_order": "antiferromagnetic", "kind_of_order_is_decided_in_this_method": true, "net_moment_μB_per_formula_unit": 0.0, "site_moments_μB": {"Pa": [0.91, -0.91]}, "with_spin_orbit": {"sizes_of_spin_moments_μB": {"Pa": 0.84}}, "without_it_on_the_same_k_points": {"sizes_of_spin_moments_μB": {"Pa": 0.91}}, "list_of_orders": [{"order": "the ground state's order (spins opposed in half of the Pa–Pa pairs at 4.76 Å, all at 5.26 Å and half at 7.52 Å)", "energy_meV_per_magnetic_atom": -59}, {"order": "spins opposed in half of the Pa–Pa pairs at 4.76 Å, none at 5.26 Å and half at 7.52 Å", "energy_meV_per_magnetic_atom": -58}, {"order": "spins opposed in all of the Pa–Pa pairs at 4.76 Å, none at 5.26 Å and all at 7.52 Å", "energy_meV_per_magnetic_atom": -58}, {"order": "spins opposed in all of the Pa–Pa pairs at 4.76 Å, none at 5.26 Å and none at 7.52 Å", "energy_meV_per_magnetic_atom": -58}, {"order": "parallel spins", "energy_meV_per_magnetic_atom": 0}]}, "ground_state": {"method": "r²SCAN+rVV10", "program": "dft", "energy_above_hull_meV_per_atom": 67}, "notes_on_the_results": {"notes": ["By their coarse meshes of k-points, the list's energies can be several meV off.", "The crystal's relaxation moved far from the starting structure.", "Spins are opposed in half of the Pa–Pa pairs at 4.76 Å and in all at 5.27 Å. The spins form (111) layers 1.7 to 3.2 Å apart, two up and two down.", "This is the lowest state found from 16 collinear starts. The list's distances and energies, per Pa, are from rougher runs with fewer k-points, on the structure relaxed from parallel spins. With the two compared states relaxed and with the full k-points, this state lies 62 meV per Pa below parallel spins. The list leaves out further states, from 0.0 up.", "In its magnetic order, a distortion shifts atoms by up to 0.09 Å, which is averaged out in the structure that is given. Before that averaging, Pa has 6 Cl at 2.64 to 3.02 Å."]}}